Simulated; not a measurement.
{"property": "adsorption energy", "adsorbate": "N", "adsorbate_name": "nitrogen atom", "adsorbate_formula": "N", "surface": "bare α-Al₂O₃(1-102)", "series": ["Adsorption of single atoms on bare α-Al₂O₃(1-102), changing the element", "Adsorption of NHx on bare α-Al₂O₃(1-102), changing the number of H", "Adsorption of N on bare Al₂O₃, changing its form and face", "Adsorption of N on α-Al₂O₃(1-102), changing how the surface is ended"], "definition": "The energy of the slab with one adsorbate, less those of the relaxed clean slab and the free adsorbate, so that a negative one means binding. It has no zero-point, thermal or spin–orbit term.", "method": "Plane-wave PAW DFT, with a dipole correction and Gaussian smearing of 0.01 eV, extrapolated to none. r²SCAN+rVV10 relaxed the slabs at a cutoff of 570 eV with the Γ point. rev-vdW-DF2, RPBE-D3, HSE06-D3 and ωB97M-V are self-consistent single points on those structures, at 510 eV (570 for ωB97M-V). D3 is the dftd3 library's, with zero damping for RPBE and Becke–Johnson damping for HSE06. The free adsorbate is in a box, at Γ. The DFT code's cutoffs are the middle of a smooth edge, and its single points have its search for lower electronic states. Its runs with the adsorbate are spin-polarised, with the total moment held.", "slab": "The slab was cut from the bulk crystal, with 3 layers of five planes, of which the lowest is held. Its back is bare and relaxed. Its cell has 90 O and 60 Al, and one adsorbate on one side, which is 0.82 per nm².", "search": "The learned potential PET-MAD with D3 proposed poses from 64 starts and 8 further moves. DFT took a few steps in 14 trials, starting with 1 or 3 unpaired electrons, and went on to relax 4. The search didn't look for reactions with the surface or for sites beneath it, which may lie lower. Starts were put in contact, so a barrier may lie between the gas and a structure here.", "known_errors": "Against 25 measured energies of small molecules on bare MgO, TiO₂ and ZnO, r²SCAN+rVV10 passed our check. It missed them by 0.12 eV on average (20% of their mean), always binding too strongly, and changes between like cases by 0.08 eV (23%). The other methods' errors in the energies were 9% in rev-vdW-DF2, 17% in RPBE-D3, 24% in HSE06-D3 and 19% in ωB97M-V. None of those adsorbates was a radical or a reactive fragment, so this case counts as unchecked. In 76 adsorptions of molecules on silicon and, less often, its oxide and nitride, mostly weak ones, the mean differences from our values corrected to CCSD(T) were 8% (0.05 eV) for r²SCAN+rVV10, 10% for rev-vdW-DF2, 12% for ωB97M-V, 15% for RPBE-D3 and 17% for HSE06-D3. In 70 random cases, two searches that were at least as thorough as this one differed by over 0.05 eV in five (by up to 1.2 eV, or about 50%), and in a sixth only one of them found a minimum with the molecule whole. So a lower structure is missed in a few per cent or more. In 25 cases, 1.3 to 2 times the area moved the energy by 0.02 eV on average (1%), and 0.19 at most. In 27 cases on nine crystalline faces, a slab half as thick again moved it by 0.01 eV on average (1%) and 0.08 at most, but on rutile TiO₂(110) the thickness moved it by up to 0.3 eV (12%).", "adsorption_energy_eV": {"r²SCAN+rVV10": -0.84, "rev-vdW-DF2": -1.13, "RPBE-D3": -1.02, "HSE06-D3": -0.9, "ωB97M-V": -0.78}, "the_same_from_half_of_N2_eV": {"r²SCAN+rVV10": 3.95, "rev-vdW-DF2": 4.02, "RPBE-D3": 4.04, "HSE06-D3": 4.01, "ωB97M-V": 4.23}, "in_r²SCAN+rVV10": {"geometry": {"about": "A bond here is a distance within 0.4 Å of the sum of two covalent radii, or 0.3 Å with H.", "binding": "It is bonded to 1 Al and 1 O of the surface.", "bonds_to_the_surface": {"adsorbate N to surface Al (which had bonds to 5 O)": {"ang": [1.91], "bond_index_ICOBI": [0.6]}, "adsorbate N to surface O (which had bonds to 3 Al)": {"ang": [1.47], "bond_index_ICOBI": [1.03]}}, "height_of_its_lowest_N_over_the_outermost_O_ang": 1.19, "largest_move_in_the_slab_but_for_H_ang": {"Al": 0.2}, "shortest_distance_to_its_periodic_images_ang": 10.8}, "parts_of_the_energy_eV": {"straining_the_slab": 0.75, "joining_the_two_in_those_shapes": -1.59}, "rVV10's_term_within_the_whole_eV": -0.09, "bader_charges_e": {"net_on_the_adsorbate's_atoms": -0.53, "at_its_closest_bonds_before_and_after": {"surface Al (which had bonds to 5 O)": [2.58, 2.56], "surface O (which had bonds to 3 Al)": [-1.7, -1.2]}}, "shift_of_the_vacuum_level_on_adsorption_eV": 0.41, "moments_muB": {"free_adsorbate": 3.0, "clean_slab": 0.0, "slab_with_the_adsorbate": 1.0, "of_which_on_the_adsorbate_by_hirshfeld": 0.79}, "vibrations": {"about": "Harmonic and unscaled. The slab is fixed but for atoms bonded to the adsorbate (unless 6.5 or more times as heavy as their partner), so some modes are partly the slab's. The zero-point change is with all of it fixed. The adsorbed list has only modes with over 12% of their kinetic energy on the adsorbate. Modes against the surface are rough, and those under 100 cm⁻¹ aren't listed.", "adsorbed_per_cm": [911], "change_of_zero_point_energy_on_adsorption_eV": 0.08}, "other_relaxed_structures": [{"binding": "It is bonded to 2 Al and 1 O of the surface.", "closest_bonds": ["adsorbate N to surface Al (which had bonds to 5 O), 2.02 Å", "adsorbate N to surface Al (which had bonds to 5 O), 2.03 Å"], "energy_from_the_same_zero_eV": -0.81}, {"binding": "It is bonded to 1 Al of the surface.", "closest_bonds": ["adsorbate N to surface Al (which had bonds to 5 O), 2.25 Å"], "moment_muB": 3.0, "energy_from_the_same_zero_eV": -0.31}], "structure": {"about": "In Å, from the slab's nearest atom, with z along the outward normal.", "cell_ang": [[10.798, 0.0, 0.0], [0.674, 11.272, 0.0], [0.0, 0.0, 26.0]], "adsorbate": ["N 0.93 0.19 1.13"], "nearest_atoms_of_the_slab": ["O 0.00 0.00 0.00", "Al 1.57 1.26 -0.32", "O 2.31 -0.52 -1.03", "O 0.56 2.71 -0.07", "Al 0.57 -0.79 -1.78", "Al -1.74 -0.08 -0.47", "Al 2.55 -2.30 -0.45", "O 0.76 1.12 -2.14", "O 0.64 -2.49 -0.97", "O 3.12 2.02 -0.98", "O -1.91 -1.84 -0.06", "O -1.86 1.73 -0.97"]}}, "orbital_levels_from_the_vacuum_eV": {"about": "A thin slab's edges differ from a thick crystal's, and may be those of either face. An empty level within 1.2 eV of the vacuum is left out.", "r²SCAN+rVV10": {"clean_slab_over_the_whole_zone": {"highest_filled": -6.55, "lowest_empty": -1.76}, "free_adsorbate": {"highest_filled": -8.85, "lowest_empty": -3.11}, "with_the_adsorbate_on_the_mesh": {"highest_filled": -5.3, "lowest_empty": -2.9, "shares_of_those_on_the_adsorbate": [0.63, 0.74]}}, "HSE06": {"clean_slab_over_the_whole_zone": {"highest_filled": -7.35, "lowest_empty": -1.57}, "free_adsorbate": {"highest_filled": -9.79, "lowest_empty": -2.74}, "with_the_adsorbate_on_the_mesh": {"highest_filled": -6.08, "lowest_empty": -2.4, "shares_of_those_on_the_adsorbate": [0.63, 0.72]}}}, "runs_below": "They are those on the slab with its adsorbate, and any that ran out of memory. The references' had like inputs, and are left out with their warnings. The first steps were stopped after six on purpose, which the DFT code can call a failure.", "run_times": ["search for poses with the learned potential PET-MAD-S 1.6.0 and D3 (151 atoms): 608 s on 16 vCPUs (AMD EPYC).", "r²SCAN+rVV10 first steps from several poses in the DFT code, 4 runs (151 atoms): 274 to 846 s each on 8 vCPUs (AMD EPYC, Intel Xeon).", "r²SCAN+rVV10 relaxation (151 atoms): 165 s on 8 vCPUs (AMD EPYC).", "r²SCAN+rVV10 forces at displaced structures, for vibrations, in the DFT code (151 atoms): 789 s on 8 vCPUs (AMD EPYC).", "r²SCAN+rVV10 single point, 3 runs (151 atoms): 208 to 450 s each on 8 vCPUs (Intel Xeon).", "rev-vdW-DF2 and RPBE single points (151 atoms): 108 s on 8 vCPUs (AMD EPYC).", "HSE06 single point (151 atoms): 952 s on 8 vCPUs (Intel Xeon).", "run in the DFT code that needed more memory: 2,305 s on 8 vCPUs (Intel Xeon).", "ωB97M-V single point (151 atoms): 2,747 s on 16 vCPUs (Intel Xeon)."]}